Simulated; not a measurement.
{"property": "core-level binding energies and their shifts (XPS)", "surface": "bare bixbyite In₂O₃(111)", "species": "The face's own top atoms, with nothing added.", "structure_from": "r²SCAN+rVV10 in our DFT code relaxed it.", "series": ["Core levels of bare oxides, changing the oxide", "Core levels of bixbyite In₂O₃(111), changing how the surface is ended"], "slab": "The slab was cut from the bulk crystal, with 3 trilayers, of which the lowest is held. Its back is bare and relaxed. Here its cell has 72 O and 48 In in all, on 1.78 nm².", "definition": "A binding energy is the energy that takes one electron out of that atom's core shell, with the other electrons relaxed and the nuclei held, as in the main line of an X-ray photoelectron spectrum (XPS). It counts from the clean face's vacuum level, with the substrate's own lines held where they are on the clean face, as spectra are aligned in practice. A measured spectrum counts from the sample's Fermi level, and so lies several eV lower, so it's the distances between the lines here, the substrate's included, that compare with one. A shift is this line less the other, so that a positive one is a higher binding energy. Its initial-state part is the change in the depth of the shell's Kohn–Sham level without a hole, and its final-state part is the rest, which is negative where the hole is better screened. Satellites, multiplets and vibrations are left out.", "method": "Plane-wave PAW DFT in VASP 6.6.1, in r²SCAN, HSE06 and PBEsol, all on that one structure, with a cutoff of 450 eV, real-space projectors, Gaussian smearing of 0.05 eV, the Γ point, and the Coulomb kernel cut off across the vacuum. The PAW files are O and In_d. Each energy is the difference of two self-consistent total energies, with and without the hole (ΔSCF). The hole is spherical and has no spin, and the rest of the core is frozen. The runs have no spin. The electron leaves the slab. Our own classical correction turns the thin slab, with a hole in every cell, into a thick solid with one hole. It treats the hole as a charge in a layered dielectric (after Komsa and Pasquarello, Phys. Rev. Lett. 110, 095505, 2013), whose permittivity is the slab's own answer to a field in r²SCAN. With a hole the bands' fillings are held, with few or no empty bands, so VASP's warnings of too few bands and of their order are expected. The energy is minimised until a step gains under 3 meV, or for at most 16 steps (twice, if those still gain over 30), in PBEsol from the ground state's orbitals, and then in each other functional from the last one's. That aims at the state which grows out of the ground state, though where the hole pulls an empty level down, electrons can drift into it. Charges are Bader's, from critic2, and count the hole's own. They're only a rough guide to a shift, since a hole makes its atom's basin swell, and the border between two atoms of one element moves easily. A bond here is a distance within about 0.4 Å of the sum of two covalent radii.", "scale": "The calculation gives only differences, so each functional is made to match one measured line of each element, which no shift depends on: O 1s at 539.9 eV in H2O gas (as given by Ozaki et al., 2016); In 3d5/2 at 443.9 eV from the Fermi level in indium (as given by the X-Ray Data Booklet), with HSE06 made to match r²SCAN on InMe3 gas instead. ", "known_errors": "Our lab check was on OH, water and small molecules on oxides, half of them on TiO₂. r²SCAN missed 14 measured shifts between two lines of one element in one sample by 0.30 eV on average, or 11% of their mean size (HSE06 by 0.31 eV and PBEsol by 0.29 eV), and by 1.1 at most, and had the right sign in 14 of the 14 of 0.2 eV or more. It missed 4 distances between lines of unlike elements by 0.34 eV on average, or 0.16% (HSE06 by 0.26 eV and PBEsol by 0.53 eV), and by 0.5 at most. That met our own marks. The scale of In is set in a metallic crystal, and carries over to other materials less well. On such scales r²SCAN's binding energies of gases were off from measurements by -0.1 to +0.1 eV for Sn, -1.2 to -0.3 eV for Ti, -1.1 to -0.3 eV for Cr, +0.3 to +0.4 eV for Fe and +0.2 to +0.9 eV for Co (at most 0.3%), and no other element was tested. A distance between such a line and another element's has that error too, and shifts between like compounds should be surer. On the molecules by which we chose the PAW files, r²SCAN's shifts differed on average from those of all-electron PySCF, whose whole core relaxes, by 0.03 eV for O (2%; 8 molecules; 0.05 eV in the final-state part alone) and 0.04 eV for In (2%; 3 molecules; 0.08 eV in the final-state part alone). In tests on a few insulators and semiconductors, a line moved by 0.03 eV on average and 0.16 at most with the holes twice as far apart, at the same coverage (21 holes, in PBEsol); by 0.03 eV on average and 0.10 at most with a thicker slab (9 holes, in PBEsol); by 0.01 eV on average and 0.08 at most with a finer k-mesh (15 holes, in PBEsol); by 0.03 eV on average and 0.13 at most with a cutoff of 600 eV and exact projectors (9 holes, in r²SCAN). Between our thin slabs of one compound, the distance of the substrate's own lines from each other varies by up to about 0.4 eV (0.7 in SrTiO₃). A line also depends on its structure: bonds 0.02 Å shorter moved one molecule's Hf 4f by 0.22 eV.", "substrate": {"about": "Its own lines are of a hole on one atom near the clean slab's middle, which is only 4 Å under its outermost atoms, moved by their initial-state shifts to the mean of that element's atoms there.", "binding_energy_eV": {"In 3d5/2": {"r²SCAN": 449.37, "HSE06": 449.38, "PBEsol": 449.3}, "O 1s": {"r²SCAN": 534.94, "HSE06": 534.9, "PBEsol": 535.11}}, "standard_deviation_of_those_atoms'_levels_in_r²SCAN_eV": {"In": 0.1, "O": 0.14}, "electronic_permittivity_in_the_slab's_middle_in_r²SCAN": 4.5}, "lines": [{"line": "O 1s", "atom": "O1", "which_is": "O bonded to 3 In", "atoms_like_it_with_itself": 3, "bond_lengths_ang": {"In": [2.11, 2.15, 2.15]}, "height_over_the_clean_face's_outermost_heavy_atom_ang": 0.0, "binding_energy_eV": {"r²SCAN": 534.11, "HSE06": 534.05, "PBEsol": 534.39}, "shifts": [{"from": "the substrate's own line", "eV": {"r²SCAN": -0.83, "HSE06": -0.85, "PBEsol": -0.72}, "initial-state_part_in_r²SCAN_eV": -0.9, "final-state_part_in_r²SCAN_eV": 0.07}], "in_r²SCAN": {"bader_charge_without_and_with_the_hole_e": [-1.22, -0.78], "correction_for_the_hole's_images_already_included_eV": 1.67}}, {"line": "In 3d5/2", "atom": "In2", "which_is": "In bonded to 6 O", "atoms_like_it_with_itself": 1, "bond_lengths_ang": {"O": [2.15, 2.15, 2.15, 2.26, 2.26, 2.26]}, "height_over_the_clean_face's_outermost_heavy_atom_ang": -0.8, "binding_energy_eV": {"r²SCAN": 448.85, "HSE06": 448.84, "PBEsol": 448.86}, "shifts": [{"from": "the substrate's own line", "eV": {"r²SCAN": -0.51, "HSE06": -0.55, "PBEsol": -0.44}, "initial-state_part_in_r²SCAN_eV": -0.65, "final-state_part_in_r²SCAN_eV": 0.14}], "in_r²SCAN": {"bader_charge_without_and_with_the_hole_e": [1.92, 2.36], "correction_for_the_hole's_images_already_included_eV": 1.63}}, {"line": "In 3d5/2", "atom": "In3", "which_is": "In bonded to 6 O", "atoms_like_it_with_itself": 3, "bond_lengths_ang": {"O": [2.14, 2.15, 2.15, 2.23, 2.28, 2.36]}, "height_over_the_clean_face's_outermost_heavy_atom_ang": -1.1, "binding_energy_eV": {"r²SCAN": 449.18, "HSE06": 449.18, "PBEsol": 449.15}, "shifts": [{"from": "the substrate's own line", "eV": {"r²SCAN": -0.18, "HSE06": -0.2, "PBEsol": -0.14}, "initial-state_part_in_r²SCAN_eV": -0.3, "final-state_part_in_r²SCAN_eV": 0.12}], "in_r²SCAN": {"bader_charge_without_and_with_the_hole_e": [1.92, 2.35], "correction_for_the_hole's_images_already_included_eV": 1.61}}, {"line": "In 3d5/2", "atom": "In4", "which_is": "In bonded to 5 O", "atoms_like_it_with_itself": 12, "bond_lengths_ang": {"O": [2.1, 2.13, 2.13, 2.15, 2.31]}, "height_over_the_clean_face's_outermost_heavy_atom_ang": -0.9, "binding_energy_eV": {"r²SCAN": 449.55, "HSE06": 449.6, "PBEsol": 449.5}, "shifts": [{"from": "the substrate's own line", "eV": {"r²SCAN": 0.19, "HSE06": 0.21, "PBEsol": 0.2}, "initial-state_part_in_r²SCAN_eV": 0.08, "final-state_part_in_r²SCAN_eV": 0.11}], "in_r²SCAN": {"bader_charge_without_and_with_the_hole_e": [1.88, 2.29], "range_of_the_like_atoms'_initial-state_shifts_from_this_one_eV": [-0.15, 0.32], "correction_for_the_hole's_images_already_included_eV": 1.62}}, {"line": "O 1s", "atom": "O5", "which_is": "O bonded to 4 In", "atoms_like_it_with_itself": 12, "bond_lengths_ang": {"In": [2.15, 2.15, 2.18, 2.28]}, "height_over_the_clean_face's_outermost_heavy_atom_ang": -1.8, "binding_energy_eV": {"r²SCAN": 534.76, "HSE06": 534.7, "PBEsol": 534.98}, "shifts": [{"from": "the substrate's own line", "eV": {"r²SCAN": -0.18, "HSE06": -0.2, "PBEsol": -0.13}, "initial-state_part_in_r²SCAN_eV": -0.26, "final-state_part_in_r²SCAN_eV": 0.08}], "in_r²SCAN": {"bader_charge_without_and_with_the_hole_e": [-1.28, -0.82], "range_of_the_like_atoms'_initial-state_shifts_from_this_one_eV": [-0.23, 0.53], "correction_for_the_hole's_images_already_included_eV": 1.57}}, {"line": "O 1s", "atom": "O6", "which_is": "O bonded to 3 In", "atoms_like_it_with_itself": 3, "bond_lengths_ang": {"In": [2.1, 2.15, 2.15]}, "height_over_the_clean_face's_outermost_heavy_atom_ang": -0.4, "binding_energy_eV": {"r²SCAN": 534.51, "HSE06": 534.45, "PBEsol": 534.73}, "shifts": [{"from": "the substrate's own line", "eV": {"r²SCAN": -0.43, "HSE06": -0.45, "PBEsol": -0.38}, "initial-state_part_in_r²SCAN_eV": -0.52, "final-state_part_in_r²SCAN_eV": 0.09}], "in_r²SCAN": {"bader_charge_without_and_with_the_hole_e": [-1.24, -0.79], "correction_for_the_hole's_images_already_included_eV": 1.65}}, {"line": "O 1s", "atom": "O7", "which_is": "O bonded to 3 In", "atoms_like_it_with_itself": 6, "bond_lengths_ang": {"In": [2.08, 2.1, 2.14]}, "height_over_the_clean_face's_outermost_heavy_atom_ang": -0.5, "binding_energy_eV": {"r²SCAN": 534.94, "HSE06": 534.9, "PBEsol": 535.14}, "shifts": [{"from": "the substrate's own line", "eV": {"r²SCAN": 0.0, "HSE06": 0.0, "PBEsol": 0.03}, "initial-state_part_in_r²SCAN_eV": -0.09, "final-state_part_in_r²SCAN_eV": 0.09}], "in_r²SCAN": {"bader_charge_without_and_with_the_hole_e": [-1.21, -0.77], "correction_for_the_hole's_images_already_included_eV": 1.64}}], "agreement_of_the_functionals": {"shifts_whose_sign_they_agree_on": 6, "shifts_whose_sign_they_disagree_on": 0, "other_shifts_within_0.1_eV_of_zero_in_one_or_more": 1, "their_mean_span": "0.07 eV, or 22% of the shifts' mean size"}, "structure": {"about": "In Å, with z along the outward normal. The atoms with lines are numbered, and the slab's nearest atoms follow.", "cell_ang": [[14.324, 0.0, 0.0], [-7.162, 12.405, 0.0], [0.0, 0.0, 18.0]], "atoms": ["O1 0.00 0.00 0.00", "In2 -1.70 1.06 -0.79", "In3 1.62 0.90 -1.09", "In4 5.65 7.39 -0.86", "O5 1.62 -1.25 -1.85", "O6 1.96 2.89 -0.37", "O7 10.69 6.04 -0.51", "In 9.02 7.13 -1.10", "In 12.29 7.10 -1.33", "In 3.47 4.27 -0.86", "O 5.21 9.38 -0.37", "In -0.24 -1.86 -0.97", "O 5.40 7.13 -2.96", "O 3.83 6.35 -0.47", "In 11.10 4.02 -1.09", "O 3.58 0.25 -0.51", "In 1.88 -1.00 -3.97", "In 0.10 3.79 -0.96", "O 7.27 6.03 -0.47", "O -3.47 0.12 0.00", "O -1.63 3.07 0.00", "In 3.70 -1.67 -1.33", "O -0.07 1.97 -2.07", "O -1.74 -0.80 -2.07", "O -3.30 2.02 -2.07", "O 7.50 8.55 -1.60", "O 2.21 1.04 -3.37", "O 1.54 5.29 -1.59", "O 3.55 -3.76 -1.37", "O -1.36 5.10 -1.85", "O 3.89 -1.81 -3.47"]}, "run_times": ["the ground state of a slab in VASP, in PBEsol and then r²SCAN and then HSE06, with its answer to a field (120 atoms): 6,643 s on 16 vCPUs (AMD EPYC).", "a core hole of a slab in VASP, in PBEsol and then r²SCAN and then HSE06, 9 runs (120 atoms): 1,463 to 2,967 s each on 16 vCPUs (AMD EPYC, Intel Xeon)."]}